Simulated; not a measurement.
{"formula": "NiPtCuGa", "space_group": "F-43m", "property": "Bader charges", "method": {"name": "r²SCAN, with Bader's analysis of the density", "program": "our DFT code", "known_error": "In our tests on over 100 crystals, our DFT code's and VASP's mean charges of an element differed by 0.01 e in the median, and by about 0.3 e at most, in perchlorates, where our DFT code's match a calculation with all the electrons."}, "notes": ["A Bader charge is not an oxidation state: in a salt it's usually smaller, and in an alloy it also counts how the atoms share the space.", "Our own script averages the atoms' charges, and gives any maximum of the density on a bond between two like atoms of a non-metal or metalloid to those atoms.", "Electrons between the atoms, as in an electride, count as an atom's unless the density has a maximum there.", "The values leave out spin–orbit coupling."], "caution": "The crystal's structure or ground state is in some doubt; see the notes after the results.", "values": {"mean_charges_e": {"Ni": 0.04, "Pt": -0.96, "Cu": 0.23, "Ga": 0.69}, "mean_basin_volumes_Å3": {"Ni": 11.5, "Pt": 18.4, "Cu": 10.4, "Ga": 10.8}}, "structure": {"cell": {"a": 5.89}, "sites": [["Ni", "4a", 0, 0, 0], ["Pt", "4b", 0.5, 0.5, 0.5], ["Cu", "4c", 0.25, 0.25, 0.25], ["Ga", "4d", 0.75, 0.75, 0.75]], "relaxed_in": "r²SCAN", "starting_structure": "a calculated one from the Open Quantum Materials Database"}, "ground_state": {"method": "r²SCAN", "program": "our DFT code", "energy_above_hull_meV_per_atom": 36, "magnetic_order": "ferromagnetic", "kind_of_order_is_decided_in_this_method": false}, "notes_on_the_results": {"notes": ["The remaining notes are on the crystal's structure and ground state.", "Another structure of this formula, one from Alexandria in space group Pmmm, lies 36 meV per atom below the crystal.", "The magnetic order is undecided, since the lowest states are too close to rank with confidence. DFT often gives a metal weak moments that the real one lacks, so this one's may not be real."]}, "run_times": {"this_property": ["Our DFT code, r²SCAN single point with Bader charges (4 atoms, 16×16×16 k-mesh, spin-polarised): 76 s on 4 vCPUs (AMD EPYC)."]}}